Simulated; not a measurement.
{"formula": "K2Al2Sb2O7", "space_group": "P-3m1", "property": "dielectric response", "method": {"name": "r²SCAN perturbation theory, at 0 K", "program": "dft", "known_error": "In our tests against measurements, in r²SCAN, electronic permittivities of main-group and closed-shell compounds were typically 4% too high (65 crystals), and static ones under 20 were 4% off (85, mostly measured at room temperature)."}, "notes": ["The indices and the reflectance, at normal incidence, hold well below the gap and above the vibrations, and the polarisability is by Clausius and Mossotti's relation. A single permittivity is a mean over directions, and the single index and the reflectance follow from the mean electronic permittivity. The principal indices are listed lowest first, and the birefringence is their spread.", "Tensors have x along a and y in the plane of a and b, and a Born tensor is that of the atom at its site's listed position, with a row for each direction of the field. An element's sites are numbered in the structure's order.", "The listed frequencies are harmonic, at Γ and transverse, with each degenerate set given once. Stability away from Γ wasn't calculated.", "The values leave out spin–orbit coupling.", "The remaining notes are on the crystal's structure and ground state.", "The gap in r²SCAN is typically 20 to 30% too narrow, by our tests."], "structure": {"cell": {"a": 5.654, "c": 8.046}, "sites": [["K", "2d", "1/3", "2/3", 0.4086], ["Al", "2c", 0, 0, 0.213], ["Sb", "2d", "1/3", "2/3", 0.8443], ["O", "1a", 0, 0, 0], ["O", "6i", 0.1686, 0.8314, 0.7086]], "relaxed_in": "r²SCAN", "starting_structure": "a measured one from the Crystallography Open Database"}, "values": {"static_permittivity": 7.09, "electronic_permittivity": 3.01, "ionic_permittivity": 4.09, "refractive_index": 1.73, "principal_refractive_indices": [1.663, 1.769, 1.769], "birefringence": 0.106, "reflectance_below_the_gap": 0.072, "electronic_polarisability_Å3_per_formula_unit": 21.3, "static_permittivity_tensor": [[8.19, 0, 0], [0, 8.19, 0], [0, 0, 4.9]], "electronic_permittivity_tensor": [[3.13, 0, 0], [0, 3.13, 0], [0, 0, 2.77]], "born_charges_e": [{"site": "K", "mean": 1.21, "tensor": [[1.12, 0, 0], [0, 1.12, 0], [0, 0, 1.37]]}, {"site": "Al", "mean": 2.72, "tensor": [[3.09, 0, 0], [0, 3.09, 0], [0, 0, 1.98]]}, {"site": "Sb", "mean": 2.36, "tensor": [[2.59, 0, 0], [0, 2.59, 0], [0, 0, 1.91]]}, {"site": "O1", "mean": -1.85, "tensor": [[-1.78, 0, 0], [0, -1.78, 0], [0, 0, -1.98]]}, {"site": "O2", "mean": -1.79, "tensor": [[-2.39, 0.73, -0.41], [0.73, -1.55, 0.23], [-0.15, 0.09, -1.42]]}], "infrared_active_frequencies_cm-1": [97, 111, 149, 229, 258, 371, 536, 537, 741, 820, 1001], "permittivity_that_each_adds": [0.2, 1.96, 0.45, 0.0, 0.1, 0.54, 0.0, 0.22, 0.57, 0.0, 0.03], "other_optical_frequencies_cm-1": [49, 54, 60, 123, 123, 136, 228, 351, 428, 525, 666, 741, 834], "highest_polar_longitudinal_frequency_cm-1": 1021}, "ground_state": {"method": "r²SCAN", "program": "dft", "energy_above_hull_meV_per_atom": 0, "magnetic_order": "none"}, "notes_on_the_results": {"notes": ["Of the 4.09 that the ions add to the mean permittivity, 1.96 comes from the vibration at 111 cm⁻¹ (kinetic energy 67% O and 20% K), 0.57 from that at 741 cm⁻¹ (73% O and 25% Al) and 0.54 from that at 371 cm⁻¹ (81% O and 18% Al). The lowest vibration that adds 0.1 or more is at 97 cm⁻¹ (64% K, 22% Sb and 14% O), and adds 0.20. The polar vibrations' mean frequency, weighted by what each adds and taken over inverse squares, is 140 cm⁻¹.", "The lowest optical vibration's kinetic energy is 71% Sb and 19% O, and the highest one's 80% O and 20% Al.", "The structure's symmetry forbids piezoelectricity."]}, "run_times": {"this_property": ["r²SCAN DFPT Γ-point phonons, permittivity and Born charges with their ground state (13 atoms, 48 k-points, further k-points of its own for the field's response): 42 s on 4 vCPUs (AMD EPYC 9R45)."]}}